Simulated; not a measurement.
{"formula": "BaIr3Si7", "space_group": "R-3c", "property": "Mössbauer parameters", "of": {"nucleus": "193Ir"}, "method": {"name": "r²SCAN", "program": "dft", "known_error": "These runs use's own PAW data, which differ from the ground state's."}, "notes": ["Spin–orbit coupling is left out, which can move the gradients at and beside Ir. In our tests it moved some heavy elements' by next to nothing, and Bi's in Bi₂Se₃ by over half."], "values": {"sites": {"Ir": {"isomer_shift_mm_per_s": 0.24, "quadrupole_splitting_mm_per_s": 1.08, "Vzz_1e21_V_per_m2": 6.53, "asymmetry": 0.66, "Vzz_axis": "towards a neighbouring Si"}}}, "structure": {"cell": {"a": 7.753, "c": 20.472}, "sites": [["Ba", "6b", 0, 0, 0], ["Ir", "18e", 0.316, 0, 0.25], ["Si", "6a", 0, 0, 0.25], ["Si", "36f", 0.0109, 0.1972, 0.1388]], "relaxed_in": "r²SCAN", "starting_structure": "a calculated one from the Alexandria database"}, "ground_state": {"method": "r²SCAN", "program": "dft", "energy_above_hull_meV_per_atom": 121, "magnetic_order": "none"}, "notes_on_the_results": {"notes": ["The parameters are for atoms at rest. Velocities are for the γ ray of 73 keV. The splitting has the sign of eQVzz, for the ground level's tabulated quadrupole moment Q of +751 mb (Stone, IAEA, INDC(NDS)-0833, 2021).", "By Löwdin's projections in the DFT code, Ir's d orbitals hold 8.06 electrons, and dxy + dx²−y² − (dxz + dyz)/2 − dz² is +0.10, with z along the axis of Vzz. These counts move charge from anions to cations, so they compare only between sites with like neighbours, and to about 0.03 electron. A positive imbalance makes Vzz more positive, but uneven p orbitals, which aren't counted, often outweigh it.", "The isomer shift is against Ir metal, from the density at the nucleus by a straight line that is fitted to the measured shifts of 7 sites. So few sites make the known error itself unsure, and five of them are complex ions, which we calculated in salts of our own choice."]}, "run_times": {"this_property": ["r²SCAN single point with electric field gradients (22 atoms, 8×8×8 k-mesh): 2.1 min on 4 vCPUs (Intel Xeon).", "r²SCAN single point with electric field gradients on a coarser k-mesh as a check (22 atoms, 320 k-points): 79 s on 4 vCPUs (Intel Xeon).", "r²SCAN single point (22 atoms, 320 k-points): 19 s on 16 vCPUs (Intel Xeon).", "Together these used 19 vCPU-minutes."]}}